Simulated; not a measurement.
{"formula": "Na2NiF5", "space_group": "C2/c", "property": "electric field gradients and quadrupole couplings", "method": {"name": "r²SCAN+U (U = 2.4 eV on Ni)", "program": "our DFT code", "known_error": "In our tests on 74 crystals, none a known magnet or with a U, 83 quadrupole couplings lay typically 10% from the measured ones, but small ones can be far off, and in four salts with nearly degenerate d orbitals Fe's Mössbauer splittings were mostly 1.6 to 3 times too large."}, "notes": ["The gradients are for atoms at rest. Vzz is the tensor's principal value of largest size. A coupling is the size of eQVzz/h, for the isotope's tabulated quadrupole moment Q (Stone, IAEA, INDC(NDS)-0833, 2021). A site's number counts its element's sites in the structure's order.", "The gradient at Ni is less sure than the known error says. In our repeats of gradients over 0.3 × 10²¹ V/m² that passed our other checks, our DFT code's and VASP's sizes differed by over a quarter at 17 of 48 sites of Ni and 12 of 44 of Ir, against 4% of all others.", "The gradients are those of the magnetic state, whose order, uneven filling of the orbitals or slight distortion can give a site a gradient or an asymmetry that the structure's symmetry forbids. Where it makes a site's atoms differ, the largest is given. An NQR line leaves out the hyperfine field of that order, which would split it.", "The remaining notes are on the crystal's structure and ground state.", "In our tests on five chlorides and bromides, the gap in r²SCAN with a U was up to 1.5 eV too narrow. We have tested no fluoride, whose gap may be several eV too narrow.", "r²SCAN+U can choose the wrong magnetic order, or give one to a crystal that really has none."], "caution": "The crystal's structure or ground state is in some doubt; see the notes after the results.", "values": {"sites": {"Na": {"Vzz_1e21_V_per_m2": 0.54, "asymmetry": 0.32, "Vzz_axis": "at 56° to its shortest bond (to F)", "isotope": "23Na", "quadrupole_coupling_size_MHz": 1.35, "highest_NQR_line_MHz": 0.688}, "Ni": {"Vzz_1e21_V_per_m2": -9.89, "asymmetry": 0.07, "isotope": "61Ni", "quadrupole_coupling_size_MHz": 38.7, "highest_NQR_line_MHz": 19.4}, "F1": {"Vzz_1e21_V_per_m2": 9.08, "asymmetry": 0.49}, "F2": {"Vzz_1e21_V_per_m2": 16.1, "asymmetry": 0.09}, "F3": {"Vzz_1e21_V_per_m2": 16.5, "asymmetry": 0.04}}}, "structure": {"cell": {"a": 11.472, "b": 5.203, "c": 7.484, "beta": 115.88}, "sites": [["Na", "8f", 0.1391, 0.4914, 0.2717], ["Ni", "4a", 0, 0, 0], ["F", "4e", 0, 0.157, 0.25], ["F", "8f", 0.0724, 0.2961, 0.9692], ["F", "8f", 0.1592, 0.1367, 0.6376]], "relaxed_in": "r²SCAN+U (U = 2.4 eV on Ni)", "starting_structure": "a calculated one from the Alexandria database"}, "ground_state": {"method": "r²SCAN+U", "program": "our DFT code", "energy_above_hull_meV_per_atom": 9, "magnetic_order": "antiferromagnetic"}, "notes_on_the_results": {"notes": ["The remaining notes are on the crystal's structure and ground state.", "The crystal lies 9 meV per atom above another structure of this formula, one built by analogy with a form of Na₂MnF₅, in space group P2_1/c.", "The electrons with a U may settle in several states, and this is the lowest that a search found in this cell."]}, "run_times": {"this_property": ["Our DFT code, r²SCAN+U single point with electric field gradients (16 atoms, 200 k-points, spin-polarised): 51 s on 16 vCPUs (Intel Xeon)."]}}